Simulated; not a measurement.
{"material": "amorphous SiO₂/largely crystalline HfO₂ with an oxide layer of 75% Ta and 25% P", "family": "dipole layers between amorphous silica and largely crystalline hafnia", "design": {"dopant": "Ta", "codopant": "P", "share": 25}, "added_cations_1e14_per_cm2": {"P": 1.81, "Ta": 5.44}, "method": "Learned potentials made this structure. NEP89 quenched the two films, and PET-MAD relaxed them, and then, with every mass set to 25 u, melted the middle of the stack at 5000 K, held it at 3200 K for 4.5 ps, cooled it to 1400 K in 9 ps and then to 100 K, and relaxed it. r²SCAN at 500 eV (PAW, Γ point, dipole correction) then relaxed it for up to 12 steps, towards 0.12 eV/Å. Atoms tagged 0 stayed where the potentials put them, and those tagged 2 moved as one body. The undoped stacks' and crystalline oxides' values were calculated beforehand in the DFT code, with the same PAW files. A threshold shift is the vacuum step of a blank, which is the same stack with a layer of HfO₂, less this stack's. In trials with P alone, no chain of bonds joined the silica to the hafnia in 3 of 16 cells. The shift of such a cell is that of two separate faces with the oxide between them, and not of a bonded gate stack.", "check_against_measurements": "This method missed its check: for six elements, differences between mean shifts were 0.32 V off, where 0.25 was allowed and predicting no change gives 0.44. That supports a large change's direction, and not its size. The other quantities are unchecked.", "limits": "There is no silicon channel, gate metal or fixed charge, and the layer was put at the interface by hand. The potentials have no explicit long-range electrostatics. PET-MAD's energies favour large dipoles more than r²SCAN's do, so it probably exaggerates differences between layers. The slab's free faces can set its gap. The melt's height is fixed by an assumed volume for each oxide, which the added thickness mostly repeats.", "note": "This is one small glass. Its step scatters from glass to glass by 0.6 to 1.2 V, depending on the layer, so only the mean of many is a prediction. A state's shares are as the DFT code divides it among the atoms, and another division would give other shares.", "zero_of_the_shifts": "The blank only adds HfO₂ to HfO₂, which should shift nothing, yet its vacuum step lies 0.26 ± 0.05 V from that of the stack with no layer, for an unknown cause. So the zero of these shifts is unsure by about that much, and those from the blank were mostly more negative than the measured ones. This layer's mean shift is negative from the blank and positive from the stack with no layer, so the calculation doesn't show which way it moves a threshold.", "threshold_shift_of_all_cells_V": {"mean": -0.209, "standard_error": 0.077, "cells": 125, "mean_from_the_stack_with_no_layer": 0.042}, "r2SCAN": {"vacuum_step_hafnia_less_silica_eV": -0.597, "slab_gap_eV": 3.586, "highest_filled_state_shares": {"Si": 0.0, "O": 0.95, "Hf": 0.05, "Ta": 0.0, "P": 0.0}, "lowest_empty_state_shares": {"Si": 0.01, "O": 0.37, "Hf": 0.04, "Ta": 0.58, "P": 0.0}, "threshold_shift_V": -1.336, "largest_force_left_eV_per_angstrom": 0.389, "dopants": {"P": {"effective_coordination_number": 3.98, "oxygen_bond_angstrom": 1.538, "share_of_its_oxygens_on_Si": 0.0, "share_of_its_oxygens_on_Hf": 0.62}, "Ta": {"effective_coordination_number": 5.22, "oxygen_bond_angstrom": 1.954, "share_of_its_oxygens_on_Si": 0.16, "share_of_its_oxygens_on_Hf": 0.44}}, "Si_O_Si_bridges": 45, "oxygens_on_one_Si": 5, "O_O_bonds": 0}, "structure_from_the_learned_potentials": {"cell_angstrom": [10.5, 10.5, 30.0], "elements": "Si O O O O Si Si O O O Si O Si O O Si Si O Si Si O O O O O O O Si O O Si O O O O O O O Si O Si Si O O Si O Si O O O O Si O O O O Si O O O Si O O Si O O Si O O Si Si Si O Hf Hf O O O O O O O O Hf O Hf O O O O O Hf O Hf O Hf O O O O O Hf Hf O O Hf Hf O O O O O Hf Hf O O O O Hf Hf O O O O Hf Hf O O O O Hf Hf O O Hf Hf O Hf Hf O O O Hf O Ta Ta O O O O P Ta O O O Ta O O Ta O O O O O O O O O Ta O O P", "tags": "0000010110110111001010101011001011000011011001010110110111100001101001002212221211111122212121211221211122121112221111221221121112222221122122111111111111111111111111111111", "positions_angstrom": [[2.89, 8.423, 5.836], [7.888, 6.806, 6.185], [8.286, 2.009, 7.163], [9.665, 8.575, 5.688], [4.387, 8.602, 5.261], [9.415, 0.651, 12.119], [6.776, 9.222, 8.718], [4.159, 3.388, 9.857], [0.394, 4.492, 12.869], [8.072, 8.752, 7.854], [3.172, 10.114, 13.741], [9.465, 4.568, 10.675], [1.938, 3.24, 6.904], [7.284, 0.045, 9.478], [8.233, 4.106, 13.046], [8.599, 5.704, 9.94], [1.843, 8.073, 8.378], [3.144, 2.26, 6.424], [7.101, 7.248, 10.856], [1.388, 6.0, 6.378], [6.216, 2.116, 10.582], [4.971, 0.527, 5.671], [2.315, 9.426, 12.461], [1.742, 9.541, 5.479], [7.005, 5.654, 10.44], [8.966, 5.626, 8.373], [8.74, 7.239, 10.583], [9.548, 3.937, 12.173], [0.643, 9.047, 7.836], [0.4, 2.81, 6.599], [0.315, 1.41, 10.201], [2.182, 4.626, 6.141], [4.132, 7.865, 11.538], [8.79, 2.367, 14.683], [7.006, 9.18, 5.426], [5.868, 2.868, 6.116], [1.496, 6.551, 7.91], [10.315, 5.756, 6.081], [2.516, 8.027, 11.585], [6.303, 8.06, 9.704], [8.16, 8.385, 6.26], [6.673, 0.614, 10.86], [7.824, 0.576, 11.987], [10.125, 0.452, 6.209], [8.85, 5.644, 6.749], [1.803, 1.954, 10.435], [0.329, 9.528, 6.299], [2.01, 8.161, 10.007], [4.987, 1.571, 8.175], [9.873, 2.254, 11.581], [1.936, 6.675, 12.333], [9.874, 1.693, 7.18], [10.333, 0.04, 10.912], [5.444, 10.171, 11.242], [2.157, 7.042, 5.401], [6.597, 7.935, 12.238], [5.233, 8.856, 12.187], [2.149, 4.525, 10.955], [9.859, 0.101, 13.519], [5.635, 9.435, 7.591], [4.702, 1.822, 6.582], [6.578, 3.609, 8.477], [3.113, 8.473, 7.454], [1.903, 5.027, 12.489], [3.188, 1.282, 13.869], [1.97, 3.516, 8.488], [2.56, 3.358, 9.962], [10.328, 1.296, 8.665], [8.047, 4.34, 6.285], [5.483, 2.696, 9.27], [7.188, 3.207, 7.007], [5.518, 9.542, 5.978], [3.482, 2.049, 22.911], [10.481, 0.578, 24.304], [5.367, 7.33, 19.227], [6.977, 2.048, 22.916], [5.226, 4.536, 24.681], [5.232, 6.977, 24.732], [1.63, 8.511, 20.772], [5.233, 9.785, 24.677], [5.574, 3.362, 14.269], [4.419, 7.027, 15.083], [8.734, 8.742, 21.085], [3.452, 9.712, 20.567], [5.332, 0.588, 20.907], [0.108, 4.423, 20.44], [10.478, 4.576, 22.724], [10.476, 7.3, 22.919], [10.486, 9.828, 22.72], [0.58, 0.75, 15.906], [1.734, 9.783, 24.675], [3.595, 8.354, 16.51], [3.479, 4.577, 22.726], [1.325, 7.138, 18.739], [10.479, 2.051, 22.918], [6.875, 4.454, 20.642], [1.745, 0.541, 21.103], [3.479, 7.298, 22.921], [8.727, 4.536, 24.68], [8.713, 3.644, 20.991], [6.984, 7.296, 22.913], [1.874, 1.918, 19.659], [8.587, 7.454, 19.404], [2.777, 6.509, 17.288], [1.733, 1.724, 24.728], [3.482, 0.578, 24.302], [5.098, 2.046, 19.559], [8.725, 6.98, 24.739], [4.719, 9.553, 13.543], [3.442, 3.073, 18.885], [10.219, 6.39, 20.064], [3.485, 9.822, 22.721], [6.98, 5.83, 24.308], [8.728, 3.166, 23.206], [0.697, 0.396, 18.86], [3.508, 0.653, 19.185], [5.199, 8.515, 21.011], [3.586, 8.273, 18.981], [6.978, 0.58, 24.307], [8.729, 8.416, 23.204], [7.012, 6.362, 20.192], [1.727, 4.532, 24.68], [8.733, 9.789, 24.672], [5.275, 3.341, 21.108], [8.624, 2.252, 18.759], [1.729, 8.414, 23.204], [10.154, 8.669, 18.851], [5.009, 9.734, 16.797], [1.778, 5.161, 19.142], [5.227, 1.729, 24.734], [5.228, 3.168, 23.206], [5.232, 8.414, 23.205], [1.723, 6.975, 24.734], [6.98, 9.826, 22.723], [10.475, 5.828, 24.309], [7.027, 10.062, 20.563], [1.656, 3.319, 21.116], [1.73, 3.166, 23.204], [3.476, 5.828, 24.311], [4.67, 5.451, 19.072], [8.727, 1.729, 24.733], [6.98, 4.574, 22.725], [0.048, 9.921, 20.582], [6.657, 5.746, 15.168], [6.062, 0.75, 16.62], [3.764, 2.948, 14.777], [9.409, 9.303, 16.161], [5.576, 7.167, 17.144], [9.122, 4.422, 18.392], [4.787, 4.903, 16.461], [9.24, 5.476, 17.249], [0.297, 9.958, 17.202], [6.486, 0.846, 18.515], [7.248, 0.2, 15.273], [2.704, 9.41, 15.095], [7.417, 3.784, 14.94], [9.004, 1.093, 17.257], [2.92, 4.263, 13.512], [3.296, 4.746, 17.852], [8.218, 6.578, 17.609], [6.987, 8.715, 19.066], [8.694, 0.724, 20.21], [4.59, 1.778, 16.139], [0.108, 6.17, 17.282], [1.675, 8.686, 17.301], [2.743, 3.621, 16.275], [6.807, 3.2, 19.102], [8.921, 4.793, 15.923], [9.153, 0.628, 15.256], [0.067, 2.742, 19.253], [6.991, 2.75, 16.417], [5.413, 6.201, 15.913]]}, "structure_after_r2SCAN": {"cell_angstrom": [10.5, 10.5, 30.0], "elements": "Si O O O O Si Si O O O Si O Si O O Si Si O Si Si O O O O O O O Si O O Si O O O O O O O Si O Si Si O O Si O Si O O O O Si O O O O Si O O O Si O O Si O O Si O O Si Si Si O Hf Hf O O O O O O O O Hf O Hf O O O O O Hf O Hf O Hf O O O O O Hf Hf O O Hf Hf O O O O O Hf Hf O O O O Hf Hf O O O O Hf Hf O O O O Hf Hf O O Hf Hf O Hf Hf O O O Hf O Ta Ta O O O O P Ta O O O Ta O O Ta O O O O O O O O O Ta O O P", "tags": "0000010110110111001010101011001011000011011001010110110111100001101001002212221211111122212121211221211122121112221111221221121112222221122122111111111111111111111111111111", "positions_angstrom": [[2.89, 8.423, 5.836], [7.888, 6.806, 6.185], [8.286, 2.009, 7.163], [9.665, 8.575, 5.688], [4.387, 8.602, 5.261], [9.51, 0.447, 11.981], [6.776, 9.222, 8.718], [4.184, 3.4, 9.835], [0.346, 4.354, 12.849], [8.072, 8.752, 7.854], [3.023, 9.802, 13.736], [9.45, 4.419, 10.606], [1.938, 3.24, 6.904], [7.202, 0.072, 9.445], [8.189, 3.775, 12.868], [8.607, 5.617, 9.943], [1.843, 8.073, 8.378], [3.144, 2.26, 6.424], [7.121, 7.175, 10.859], [1.388, 6.0, 6.378], [6.177, 2.077, 10.61], [4.971, 0.527, 5.671], [2.218, 9.183, 12.423], [1.742, 9.541, 5.479], [7.004, 5.594, 10.403], [8.966, 5.626, 8.373], [8.766, 7.126, 10.634], [9.564, 3.74, 12.085], [0.643, 9.047, 7.836], [0.4, 2.81, 6.599], [0.419, 1.296, 10.15], [2.182, 4.626, 6.141], [4.135, 7.772, 11.423], [8.622, 1.81, 14.306], [7.006, 9.18, 5.426], [5.868, 2.868, 6.116], [1.496, 6.551, 7.91], [10.315, 5.756, 6.081], [2.513, 7.826, 11.545], [6.369, 8.053, 9.721], [8.16, 8.385, 6.26], [6.662, 0.578, 10.876], [7.922, 0.506, 11.86], [10.125, 0.452, 6.209], [8.85, 5.644, 6.749], [1.942, 1.77, 10.314], [0.329, 9.528, 6.299], [1.987, 8.055, 9.994], [4.987, 1.571, 8.175], [10.016, 2.09, 11.515], [2.015, 6.452, 12.316], [9.874, 1.693, 7.18], [10.432, -0.11, 10.762], [5.486, 10.116, 11.368], [2.157, 7.042, 5.401], [6.572, 7.809, 12.246], [5.206, 8.724, 12.187], [2.087, 4.318, 10.973], [9.898, -0.335, 13.28], [5.635, 9.435, 7.591], [4.702, 1.822, 6.582], [6.578, 3.609, 8.477], [3.113, 8.473, 7.454], [1.896, 4.809, 12.509], [3.045, 0.96, 13.852], [1.97, 3.516, 8.488], [2.595, 3.251, 9.929], [10.328, 1.296, 8.665], [8.047, 4.34, 6.285], [5.502, 2.68, 9.277], [7.188, 3.207, 7.007], [5.518, 9.542, 5.978], [2.985, 1.317, 22.542], [9.984, -0.153, 23.935], [4.98, 6.695, 18.999], [6.48, 1.316, 22.547], [4.729, 3.804, 24.312], [4.735, 6.245, 24.363], [1.224, 7.821, 20.288], [4.736, 9.054, 24.308], [5.513, 2.767, 14.113], [4.102, 6.489, 14.865], [8.295, 8.086, 20.725], [3.02, 9.106, 20.201], [4.838, -0.172, 20.483], [-0.426, 3.742, 20.056], [9.981, 3.844, 22.355], [9.979, 6.568, 22.55], [9.989, 9.096, 22.351], [0.102, 0.267, 15.859], [1.237, 9.051, 24.306], [3.343, 7.823, 16.339], [2.982, 3.845, 22.356], [0.911, 6.529, 18.48], [9.982, 1.319, 22.549], [6.314, 3.78, 20.267], [1.273, -0.124, 20.72], [2.982, 6.566, 22.552], [8.23, 3.804, 24.31], [8.194, 2.985, 20.561], [6.486, 6.564, 22.544], [1.368, 1.27, 19.26], [8.158, 6.785, 19.101], [2.506, 5.955, 17.152], [1.236, 0.992, 24.358], [2.985, -0.154, 23.933], [4.627, 1.334, 19.14], [8.228, 6.248, 24.37], [4.569, 9.262, 13.556], [2.979, 2.47, 18.653], [9.792, 5.746, 19.741], [2.988, 9.09, 22.352], [6.483, 5.098, 23.939], [8.231, 2.434, 22.837], [0.208, -0.26, 18.499], [3.007, 0.039, 18.79], [4.628, 7.717, 20.723], [3.413, 7.887, 18.526], [6.481, -0.151, 23.938], [8.232, 7.684, 22.835], [6.642, 5.685, 19.855], [1.23, 3.8, 24.311], [8.236, 9.057, 24.303], [4.808, 2.541, 20.739], [8.106, 1.73, 18.218], [1.232, 7.682, 22.834], [9.683, 8.029, 18.458], [4.925, 9.132, 16.418], [1.377, 4.542, 18.861], [4.73, 0.997, 24.365], [4.731, 2.436, 22.837], [4.735, 7.682, 22.836], [1.226, 6.243, 24.364], [6.483, 9.094, 22.354], [9.978, 5.096, 23.94], [6.667, 9.484, 20.206], [1.089, 2.615, 20.735], [1.233, 2.434, 22.835], [2.979, 5.096, 23.942], [4.35, 4.755, 18.9], [8.23, 0.997, 24.364], [6.483, 3.842, 22.356], [-0.443, 9.314, 20.214], [6.347, 5.175, 14.933], [5.991, 0.109, 16.349], [3.653, 2.567, 14.757], [9.17, 8.641, 15.558], [5.254, 6.489, 16.926], [8.695, 3.906, 18.007], [4.4, 4.283, 16.131], [8.924, 4.976, 16.899], [-0.133, 9.206, 16.881], [6.196, 0.212, 18.307], [6.955, -0.256, 14.752], [2.487, 9.098, 15.059], [7.314, 3.234, 14.654], [8.287, 0.182, 16.912], [2.868, 3.945, 13.499], [2.921, 4.155, 17.698], [7.916, 6.091, 17.205], [6.548, 8.069, 18.797], [8.336, 0.081, 19.878], [4.586, 1.339, 16.138], [-0.189, 5.6, 16.973], [1.322, 8.048, 17.012], [2.406, 2.993, 16.134], [6.296, 2.603, 18.7], [8.726, 4.344, 15.53], [8.876, 0.021, 14.909], [-0.416, 2.131, 18.75], [7.105, 2.293, 16.297], [5.092, 5.605, 15.651]]}, "run_times": ["melt and quench of 2 cells with the learned potential PET-MAD, 64 runs (172 atoms): 3,131 to 8,071 s each on 4 vCPUs (AMD EPYC).", "r²SCAN relaxation, 128 runs (172 atoms): 114 to 1,486 s each on 16 vCPUs (AMD EPYC, Intel Xeon).", "HSE06 single point, 4 runs (172 atoms): 612 to 1,026 s each on 16 vCPUs (AMD EPYC, Intel Xeon)."]}